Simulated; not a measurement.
{"formula": "IrTe5", "space_group": "C2/m", "property": "electric field gradients and quadrupole couplings", "method": {"name": "r²SCAN+rVV10", "program": "dft", "known_error": "These runs use's own PAW data, which differ from the ground state's."}, "notes": ["The gradients are for atoms at rest. Vzz is the tensor's principal value of largest size. A coupling is the size of eQVzz/h, for the isotope's tabulated quadrupole moment Q (Stone, IAEA, INDC(NDS)-0833, 2021). A site's number counts its element's sites in the structure's order.", "Spin–orbit coupling is left out, which can move the gradients at and beside Ir and Te. In our tests it moved some heavy elements' by next to nothing, and Bi's in Bi₂Se₃ by over half."], "caution": "Some of these results are doubtful; see the notes after them.", "structure": {"cell": {"a": 12.631, "b": 4.062, "c": 7.696, "beta": 121.03}, "sites": [["Ir", "2a", 0, 0, 0], ["Te", "2d", 0, 0.5, 0.5], ["Te", "4i", 0.1546, 0, 0.8617], ["Te", "4i", 0.3758, 0, 0.7474]], "relaxed_in": "r²SCAN+rVV10", "starting_structure": "a calculated one from the Alexandria database"}, "values": {"sites": {"Ir": {"Vzz_1e21_V_per_m2": 9.64, "asymmetry": 0.84, "Vzz_axis": "towards a neighbouring Te", "isotope": "191Ir", "quadrupole_coupling_size_MHz": 190, "highest_NQR_line_MHz": 106}, "Te1": {"Vzz_1e21_V_per_m2": 29.1, "asymmetry": 0.67}, "Te2": {"Vzz_1e21_V_per_m2": -17.6, "asymmetry": 0.99}, "Te3": {"Vzz_1e21_V_per_m2": 22.7, "asymmetry": 0.34}}}, "ground_state": {"method": "r²SCAN+rVV10", "program": "dft", "energy_above_hull_meV_per_atom": 65, "magnetic_order": "none"}, "notes_on_the_results": {"notes": ["By Löwdin's projections in the DFT code, Ir's d orbitals hold 8.11 electrons, and dxy + dx²−y² − (dxz + dyz)/2 − dz² is +0.04, with z along the axis of Vzz. These counts move charge from anions to cations, so they compare only between sites with like neighbours, and to about 0.03 electron. A positive imbalance makes Vzz more positive, but uneven p orbitals, which aren't counted, often outweigh it.", "The gradient at Ir is less sure than the known error says.", "At Te1, Te2 and Te3, a coarser mesh of k-points may change the gradient by up to a quarter, or by 0.04 × 10²¹ V/m² where it is small.", "Where the asymmetry is near 1, Vzz's sign and axis say little."]}, "run_times": {"this_property": ["r²SCAN+rVV10 single point with electric field gradients (6 atoms, 2,673 k-points): 46 s on 16 vCPUs (Intel Xeon).", "r²SCAN+rVV10 single point with electric field gradients on a coarser k-mesh as a check (6 atoms, 1,152 k-points): 1.9 min on 4 vCPUs (Intel Xeon).", "r²SCAN+rVV10 single point (6 atoms, 576 k-points): 13 s on 16 vCPUs (AMD EPYC).", "Together these used 23 vCPU-minutes."]}}